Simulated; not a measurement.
{"formula": "KMgF3", "space_group": "Pm-3m", "property": "the thermal expansion, the Grüneisen parameter, and the volume and bulk modulus when warm", "method": {"name": "quasi-harmonic phonons, starting from the crystal as relaxed in r²SCAN", "program": "The DFT code; the learned potential PET-OMAD; the learned potential PET-MAD; the learned potential PET-OMat", "settings": {"functional": "PBEsol", "axes": false}, "run_in": "PBEsol", "by_quantity": ["bulk modulus: PBEsol, Reuss's bound at 300 K, on the crystal relaxed again in that", "Grüneisen parameter, linear thermal expansion: PBEsol, quasi-harmonic to first order, at 300 K, on the crystal relaxed again in that", "heat capacity: PBEsol, quasi-harmonic to first order, at constant pressure, with the electrons' part, if any, at 300 K, on the crystal relaxed again in that"], "in_general": "Phonons at a few wavevectors are calculated with the crystal pulled and pushed, after relaxing it in the chosen functional. Grüneisen's relation gives the expansion, at the volume of 0 K. Further anharmonicity and magnetic disorder are left out. For 50 simple crystals at 300 K, PBEsol and r²SCAN were typically 5–10% off measurement, and one time in ten a quarter off (Adachi, 2009; Corruccini and Gniewek, 1961; others). The DFT code gives the forces and stresses. Our own scripts take the compliance and the phonons by finite differences, and sum over the modes. Learned potentials, on structures that they relaxed, usually guide the choice of wavevectors and swelling.", "caveats": ["Learned potentials only chose its wavevectors and screened its stability.", "Here the full approximation takes each frequency as a straight line in the strain. In our test on seven cubic crystals, a fifth to a third of its rise over the first-order value came from that simplification.", "This first-order formula was chosen here over the full quasi-harmonic one because it matched measured expansions better, and this crystal may have been among those compared."]}, "caution": "Some of these results are doubtful; see the notes after them.", "structure": {"cell": {"a": 3.981}, "sites": [["K", "1a", 0, 0, 0], ["Mg", "1b", 0.5, 0.5, 0.5], ["F", "3c", 0, 0.5, 0.5]], "relaxed_in": "r²SCAN", "starting_structure": "a measured one from the Crystallography Open Database"}, "values": {"mean_linear_thermal_expansion_at_300_K_by_PBEsol_in_10⁻⁶/K": 20.3, "mean_linear_thermal_expansion_from_300_to_1000_K_by_PBEsol_in_10⁻⁶/K": null, "mean_Grüneisen_parameter_at_300_K_by_PBEsol": 1.49, "thermal_pressure_coefficient_at_300_K_by_PBEsol_in_MPa/K": 4.19, "Reuss_bulk_modulus_at_300_K_by_PBEsol_in_GPa": "65.9 (and 72.2 at 0 K without vibrations)", "heat_capacity_at_constant_pressure_at_300_K_by_PBEsol_in_J/(K·mol_of_atoms)": 22.3, "volume_at_300_K_with_vibrations_by_PBEsol_in_Å³_per_atom": "13.03 (and 12.72 without them)", "mean_linear_thermal_expansion_at_300_K_in_the_full_quasi-harmonic_approximation_by_PBEsol_in_10⁻⁶/K": 22.5, "share_of_the_positive_part_of_the_expansion_at_300_K_that_modes_with_a_negative_Grüneisen_parameter_cancel_by_PBEsol_in_%": 0}, "notes_on_the_results": {"notes": ["Thermal expansion, quasi-harmonic to first order, in the DFT code with PBEsol, after relaxing the crystal again in that method, to 12.72 Å³ per atom. The phonons are frozen waves at 2 special wavevectors, in supercells of up to 20 atoms, with the crystal pulled and pushed by up to 0.8%. The wavevectors were chosen by the learned potentials PET-OMAD and PET-MAD, which give 19.4 and 17.0 × 10⁻⁶/K for the mean coefficient, on structures that the potentials relaxed and DFT didn't. In our tests such a set typically missed a denser one's mean coefficient by 1%, and one time in ten by 4%.", "At 300 K the mean linear coefficient is 20.3 × 10⁻⁶/K. The mean coefficient is 10.8 at 100 K, 17.5 at 200 K, 21.5 at 400 K, 22.1 at 500 K and 22.7 at 700 K. By 1000 K its mean length has changed by over 1.7%, beyond which this first-order theory isn't trusted. At face value, and if the crystal stays solid, it gives 23.1 at 1000 K, 23.2 at 1300 K and an average of 22.4 from 300 to 1000 K, which isn't counted as a result. The modes and the stiffness are kept as at 0 K, so a real crystal's coefficient usually rises further when hot.", "At 300 K the coefficient is the mean Grüneisen parameter, 1.49, times the heat capacity, 2.80 J/(K cm³), over three times the bulk modulus, 68.9 GPa by Reuss's bound, all at the volume that zero-point motion gives at 0 K. The first two multiply to the thermal pressure coefficient, by which the pressure rises at fixed volume: 4.19 MPa/K. The full quasi-harmonic approximation, which lets the crystal soften as it swells, gives 22.5 × 10⁻⁶/K, and in insulators tends to overshoot. Here the full approximation takes each frequency as a straight line in the strain. In our test on seven cubic crystals, a fifth to a third of its rise over the first-order value came from that simplification.", "The lowest third of the modes, at 123 cm⁻¹ on average and with 54% of their kinetic energy on K, have a Grüneisen parameter of 1.74, and add 8.8 × 10⁻⁶/K to the mean coefficient. For the middle third (219 cm⁻¹, 79% on F) those are 1.13 and 5.3, and for the highest (405 cm⁻¹, 59% on F) 1.62 and 6.2. In our test, a finer set of wavevectors typically moved such a parameter by under 0.1, but by up to 0.4, and a frequency by up to 6%. No mode at these wavevectors has a negative Grüneisen parameter.", "Zero-point motion changes the static crystal's volume by +1.26%, and warming to 300 K by a further +1.15%, which makes 13.03 Å³ per atom. That takes the bulk modulus from the static crystal's 72.2 GPa to 65.9. The heat capacity at 300 K is 21.8 J/(K·mol of atoms) at constant volume, and 22.3 at constant pressure.", "The calculated modes' frequencies follow, in cm⁻¹ at the volume of 0 K, with each one's Grüneisen parameter under an even pressure in brackets. At q = (1/4, 1/4, 0), which stands for 50.0% of the zone: 95 (1.94), 98 (1.43), 135 (1.99), 142 (1.99), 143 (1.88), 169 (1.46), 183 (1.52), 189 (0.86), 228 (1.08), 262 (0.30), 321 (0.61), 356 (0.72), 413 (2.53), 446 (2.54), 515 (1.63). At q = (1/2, 1/4, 1/4), which stands for 50.0% of the zone: 118 (2.33), 119 (1.12), 127 (1.78), 132 (1.29), 132 (2.25), 135 (1.25), 217 (1.29), 249 (0.81), 261 (1.12), 293 (0.84), 313 (0.78), 368 (2.46), 410 (1.06), 411 (2.55), 498 (1.71). Here q is in the reciprocal axes of the conventional cell.", "In DFT the crystal is stable at the wavevectors that were calculated, near the volume that zero-point motion gives it, and hasn't been tested elsewhere. It is stable throughout the zone in the learned potentials PET-OMAD, PET-MAD and PET-OMat, on structures that the potentials relaxed and DFT didn't. Left out are defects, melting and other changes of phase, and any anharmonicity beyond the modes' shift with strain."], "on_the_method": {"caveats": ["The wavevectors were chosen by the learned potentials PET-OMAD and PET-MAD, which give 19.4 and 17.0 × 10⁻⁶/K for the mean coefficient, on structures that the potentials relaxed and DFT didn't. In our tests such a set typically missed a denser one's mean coefficient by 1%, and one time in ten by 4%.", "For the middle third (219 cm⁻¹, 79% on F) those are 1.13 and 5.3, and for the highest (405 cm⁻¹, 59% on F) 1.62 and 6.2. In our test, a finer set of wavevectors typically moved such a parameter by under 0.1, but by up to 0.4, and a frequency by up to 6%."]}}, "run_times": {"this_calculation": ["PBEsol single point, 20 runs: from 1 s (5 atoms, 128 k-points) to 14 s (20 atoms, 36 k-points) on 4 vCPUs, summing to 1.8 min.", "PBEsol relaxation (5 atoms, 128 k-points, 4 steps): 2 s on 4 vCPUs (AMD EPYC).", "The learned potential PET-OMAD, relaxation, and quasi-harmonic phonons in supercells (5-atom unit cell): 36 s on 4 vCPUs (Intel Xeon).", "The learned potential PET-MAD, relaxation, and quasi-harmonic phonons in supercells (5-atom unit cell): 54 s on 4 vCPUs (Intel Xeon).", "The learned potential PET-OMat, relaxation, and quasi-harmonic phonons in supercells (5-atom unit cell): 30 s on 4 vCPUs (Intel Xeon).", "Together these used 15 vCPU-minutes."]}}